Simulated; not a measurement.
{"formula": "ScVO4", "space_group": "I4_1/a", "property": "point defect", "of": {"defect": "Sc on V's site"}, "method": {"name": "HSE06 supercell at one k-point, with the atoms held where r²SCAN left them after a search in PBEsol, and corrected for its size", "program": "VASP 6.6.1, with our DFT code for the band gap and the permittivities, and pydefect 0.10.1 for the correction", "known_error": "This sort of defect wasn't checked systematically, but donors' levels deeper than 0.1 eV were 0.3 eV from measured ones on average, and anion vacancies' 0.5 eV."}, "notes": ["Charges from +2 to −2 were calculated, in a supercell of 96 atoms whose images lie 9.7 Å apart. There, at one mean-value k-point, away from Γ, VASP relaxed 14 defect structures with PBEsol, and then, with r²SCAN, the best at each charge that the defect held. A relaxation stops, often at its first step in the second functional, once it is predicted to gain under 4 meV more in the first or 8 meV in the second, and that gain is counted. One that runs out of steps may have up to 50 meV left. The size correction (after Kumagai and Oba) uses a static permittivity of 16 to 25 by axis.", "Where Sc has a partly filled d or f shell, its levels are less sure, since its structures and spins are r²SCAN's, and a hybrid too can misplace such a shell.", "This Sc has no valence electron left to give once the defect's charge is −2, so at 0 the further holes are on the host's atoms, some of which may have formed a new bond. Only the nearest neighbours are listed, so longer bonds may be left out.", "In such a compound of V, HSE06's gap may be too wide as well as too narrow, and the levels' depths err with it.", "The remaining notes are on the crystal's structure and ground state.", "In our tests on thirteen oxides of pentavalent V, the gap in r²SCAN was from 13% narrower than the measured one to 30% wider, and more often wider."], "caution": "Some of these results are doubtful; see the notes after them.", "structure": {"origin_choice": 2, "cell": {"a": 4.851, "c": 10.621}, "sites": [["Sc", "4a", 0, 0.25, 0.125], ["V", "4b", 0, 0.25, 0.625], ["O", "16f", 0.1617, 0.0111, 0.2928]], "relaxed_in": "r²SCAN", "starting_structure": "a calculated one from the Open Quantum Materials Database"}, "values": {"host_band_gap_eV": 3.98, "stable_charges": null, "transition_levels": [{"charges": "+1/0", "above_valence_band_eV": null, "below_conduction_band_eV": null}, {"charges": "0/-2", "above_valence_band_eV": 1.49, "below_conduction_band_eV": 2.49}]}, "ground_state": {"method": "r²SCAN", "program": "our DFT code", "energy_above_hull_meV_per_atom": 24, "magnetic_order": "none"}, "notes_on_the_results": {"notes": ["VASP then ran HSE06 on five of the defect's structures and on the perfect cell, with the atoms held. Those are the states that were stable in r²SCAN or might become so, and the hybrid hasn't tested any other charge. The valence-band top is the perfect cell's highest level, moved by r²SCAN's step from its k-point to the true top, and the gap of 4.0 eV is HSE06's by our DFT code.", "The study in r²SCAN has these doubts. At a charge of +1, but for the move of the valence-band top to HSE06's, holes are bound hardly more deeply than in the perfect crystal, if at all, and may lie on the host. So that charge isn't counted. Whether a charge more positive than 0 is stable isn't known, since that turns on an energy that this method can't give. The hybrid ran only on its structures, so a level beside a charge of +1 isn't settled here either.", "As the Fermi level rises through the gap, the defect's charge seems to go from +1 to 0, then −2. (+1/0) isn't settled, and came out 0.81 eV above the valence-band top and 3.17 eV below the conduction-band bottom. (0/−2) lies 1.49 eV above the valence-band top and 2.49 eV below the conduction-band bottom. It takes more than one electron at once (negative U), and there the charge −1 lies 0.24 eV higher.", "Counting from the valence-band top, the study from r²SCAN's energies, in the same gap, has (+1/0) at 0.85 eV; (0/−2) at 1.30 eV. Not all of that study's levels are settled.", "At a charge of −2, it has 4 O at 2.00 Å, where V had 4 O at 1.73 Å. At a charge of 0, it has 6 O at 1.92 to 2.26 Å, where V had 4 O at 1.73 Å, and lies 0.4 Å off the site, and one O atom has moved 1.2 Å off its site. At a charge of +1, with one unpaired electron and 54% of the atoms' spin on one O, it has 6 O at 1.89 to 2.23 Å, where V had 4 O at 1.73 Å, and lies 0.4 Å off the site, and one O atom has moved 1.2 Å off its site.", "At a charge of −1, HSE06 leaves a force of 0.7 eV/Å, net of any in the perfect cell, on an atom of a localised state that misses being stable by 0.24 eV, so that state might gain up to some tenths of an eV by relaxing.", "The remaining notes are on the crystal's structure and ground state.", "The crystal lies 24 meV per atom above another structure of this formula, a measured one (COD 4501809) in space group I4_1/amd."]}, "run_times": {"this_property": ["Our DFT code, r²SCAN single point (12 atoms, 75 k-points): 4 s on 4 vCPUs (AMD EPYC).", "Our DFT code, HSE06 single point with band energies (12 atoms, 75 k-points, bands at 1 k-point): 24 s on 16 vCPUs (AMD EPYC).", "Our DFT code, r²SCAN single point with band energies (12 atoms, 147 k-points, bands at 4 k-points): 6 s on 4 vCPUs (AMD EPYC).", "Our DFT code, r²SCAN DFPT Γ-point phonons, permittivity and Born charges with their ground state (12 atoms, 128 k-points, further k-points of its own for the field's response): 15 s on 16 vCPUs (AMD EPYC).", "pydefect, finite-size charge corrections, 23 runs: 2 to 7 s each on 4 vCPUs, summing to 70 s.", "Its runs, timed or not, include those on the perfect crystal, and the semilocal search for the defect's structures."]}}